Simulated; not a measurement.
{"material": "amorphous La₂O₃", "defect": "Rh in place of La", "method": "These results are calculated by density functional theory, in the hybrid HSE06 unless a key names another functional. The film is modelled by 6 periodic cells, with no surface, which were chosen from 9 for a low energy and a wide gap. First the learned potential PET-MAD-S 1.6 quenched them from the melt at about 400 K/ps, with springs to keep hot anions from pairing. r²SCAN then aged each by keeping whichever of over 100 local disturbances lowered it, and r²SCAN+rVV10 relaxed it to zero stress. Plain r²SCAN then relaxed its atoms once more. Each site is a random La atom of a cell. The film only relaxes about the defect, and isn't melted or annealed with it, so an impurity that was there during growth may be bonded otherwise. Our plane-wave PAW DFT code relaxed each charge at fixed volume and spin, first in r²SCAN (500 eV) from distorted starts and from the neighbouring charges' structures, and then in HSE06 (450 eV) from the best of those, at Γ. Spin–orbit coupling and zero-point motion are left out. Charged cells have Kumagai and Oba's correction, and vertical levels that of Gake et al., both in our own code, with the film's dielectric constants from perturbation theory in r²SCAN, at Γ in one to three of its cells.", "known_error": "In our tests, mostly on vacancies, H and main-group guests in oxides and nitrides, a site's thermodynamic level in HSE06 moved by 0.05 eV in VASP at the same structures (root mean square), by 0.2 in a cell four times as large, and by 0.2 with 60% more starts, which moved a mean of six sites by 0.1. Most hardly moved, and a few by 1 eV or more. Those starts moved HSE06's vertical levels by 0.4 eV, and formation energies in both HSE06 and r²SCAN by 0.2, apart from two sites in Si₃N₄. Where we compared them, HSE06's gaps of such cells lay from about 1.5 eV under measured ones (SiO₂ and AlN) to about 1 over (Nb₂O₅), so whether a level near an edge is in a real film's gap isn't settled.", "check_against_measurements": "In HSE06, eleven vertical levels in amorphous oxides were 0.9 eV from measured absorption, photoemission and detrapping energies (root mean square), which misses our bar of 0.6, though an absorption also has the attraction that these leave out. The error in a change was 1.2 eV, against 2.1 for predicting none. HSE06's thermodynamic levels in two silicate glasses failed against redox potentials in melts: under 80% of pairs were in order, and changes were worse than predicting none. A melt compensates each charge and these cells don't, and the errors follow the defect's charge, by about 1 eV for each unit.", "definitions": "A level is the Fermi level at which two relaxed charges are equal in energy, whatever barrier lies between them. A vertical level keeps the atoms of its first charge, and has no attraction between electron and hole. Each method's edges are its own highest filled and lowest empty levels of the same cell with nothing added. They can be tail states, and they and the film's own traps can lie on the miscoordinated atoms that a fast quench leaves. U is the level at which a charge gains an electron less that at which it loses one. It is given only at sites where every carrier is on or beside the defect, and the spin on the Rh changes in both steps with no bond between anions made or broken, so its mean needn't be the difference of the mean levels. A carrier counts as spread if under about half of it lies in a sphere of 15 atoms' volume. So small a cell can't hold a shallow, hydrogen-like state. A state with no unpaired electron is spin-restricted. Each method has its own state of each charge, which is the lowest that it found, except that one with a spread carrier has to be 0.7 eV lower to count, and one with a carrier trapped elsewhere 0.5 eV. Charges that weren't tried can be lower, as the film itself can trap further carriers. A bond is any contact within 0.45 Å of the covalent radii's sum that no third atom bridges at over 80°. Formation energies have the Fermi level at the method's own valence edge, and exchange atoms with fcc Rh and double hcp La. They leave out what the glass itself gained, where undoing the defect shows a gain. If the Rh held all the change, its formal valence would be the charge plus 3. An atom's spin or share is that in its Voronoi cell.", "charges_tried": ["+1", "0", "−1", "−2"], "site": "5 of 6", "caution": "Some of these results are doubtful; see the notes after them.", "place_angstrom": [11.04, 4.44, 4.1], "bonds_of_the_La_that_was_there_in_r2scan": "O at 2.30, O at 2.38, O at 2.39, O at 2.49, O at 2.59, O at 2.60 Å", "the_host_cells_atoms_by_number_of_bonds_in_r2scan": {"La": {"5": 8, "6": 17, "7": 15, "8": 2}, "O": {"3": 3, "4": 47, "5": 12, "6": 1}}, "structure_before_relaxing_made_from_the_r2scan_host": {"lattice_angstrom": [[12.421, 0.421, 0.186], [0.425, 12.312, 0.241], [0.185, 0.238, 12.143]], "positions_angstrom": {"La1": [4.16, 7.69, 5.84], "La2": [9.65, 11.9, 9.86], "La3": [10.95, 7.91, 4.19], "La4": [7.41, 8.99, 4.88], "La5": [1.46, 9.87, 4.12], "La6": [0.98, 8.54, 7.6], "La7": [1.62, 6.64, 2.17], "La8": [3.49, 9.17, 10.96], "La9": [10.35, 8.55, 9.67], "La10": [2.48, 11.75, 0.96], "La11": [3.89, 10.97, 7.68], "La12": [0.43, 1.17, 6.45], "La13": [2.88, 1.97, 9.9], "La14": [11.09, 0.85, 3.43], "La15": [5.96, 11.67, 10.76], "La16": [8.38, 11.49, 2.75], "La17": [4.83, 6.02, 12.04], "La18": [8.47, 5.75, 6.68], "La19": [6.52, 2.39, 9.13], "La20": [6.88, 8.6, 8.55], "La21": [10.77, 6.17, 0.32], "La22": [4.8, 8.68, 2.32], "La23": [4.47, 5.54, 8.35], "La24": [4.81, 12.5, 3.65], "La25": [1.34, 4.95, 6.2], "La26": [11.62, 10.38, 1.04], "La27": [1.58, 5.58, 10.2], "La28": [1.01, 11.6, 9.94], "La29": [7.2, 2.44, 3.92], "La30": [7.65, 8.65, 12.23], "La31": [7.83, 6.08, 2.73], "La32": [10.48, 10.85, 6.29], "La33": [9.29, 2.31, 6.63], "La34": [1.57, 3.12, 1.08], "La35": [8.09, 5.39, 10.48], "La36": [11.13, 4.41, 8.86], "La37": [4.08, 2.4, 6.28], "La38": [5.24, 2.47, 0.69], "La39": [7.07, 12.0, 6.69], "La40": [11.02, 2.14, 12.18], "La41": [4.62, 4.96, 3.65], "O42": [3.0, 7.71, 3.79], "O43": [6.21, 4.19, 10.94], "O44": [0.93, 1.55, 11.61], "O45": [8.65, 6.51, 12.48], "O46": [6.22, 6.57, 7.38], "O47": [10.91, 5.13, 6.61], "O48": [0.17, 11.58, 5.33], "O49": [8.94, 6.93, 8.77], "O50": [10.26, 6.12, 2.58], "O51": [5.58, 9.43, 6.55], "O52": [8.47, 3.92, 8.38], "O53": [4.4, 3.28, 8.46], "O54": [2.92, 3.92, 11.28], "O55": [3.86, 4.99, 5.91], "O56": [12.84, 6.0, 4.26], "O57": [6.54, 7.21, 10.6], "O58": [2.16, 9.82, 9.03], "O59": [6.74, 2.1, 6.32], "O60": [6.37, 0.97, 2.03], "O61": [1.81, 2.81, 5.64], "O62": [5.86, 7.16, 4.21], "O63": [1.36, 10.24, 11.85], "O64": [5.23, 9.75, 0.22], "O65": [5.13, 9.86, 9.39], "O66": [8.86, 0.67, 4.42], "O67": [4.46, 12.48, 5.9], "O68": [12.52, 8.84, 2.68], "O69": [11.47, 10.37, 8.65], "O70": [3.43, 11.86, 10.85], "O71": [0.65, 5.27, 0.39], "O72": [5.96, 6.87, 1.39], "O73": [3.56, 6.82, 10.21], "O74": [2.58, 9.47, 6.21], "O75": [9.76, 10.01, 4.17], "O76": [1.96, 0.55, 8.1], "O77": [4.83, 2.62, 4.08], "O78": [1.05, 4.01, 8.54], "O79": [11.15, 2.11, 8.19], "O80": [6.52, 4.14, 2.39], "O81": [6.75, 11.35, 4.43], "O82": [8.04, 13.15, 10.68], "O83": [10.39, 4.28, 11.19], "O84": [0.61, 11.32, 2.32], "O85": [4.95, 1.61, 10.93], "O86": [12.11, 9.07, 5.85], "O87": [11.63, 2.87, 2.13], "O88": [8.2, 9.97, 10.22], "O89": [8.64, 4.17, 4.69], "O90": [7.45, 9.22, 2.36], "O91": [10.29, 12.47, 1.75], "O92": [10.29, 8.6, -0.15], "O93": [3.28, 4.7, 1.86], "O94": [2.38, 6.64, 7.57], "O95": [11.16, 2.42, 5.19], "O96": [3.21, 1.4, 1.52], "O97": [11.44, 12.35, 11.29], "O98": [5.79, 12.6, 8.54], "O99": [9.22, 12.53, 7.67], "O100": [3.27, 7.61, 0.82], "O101": [3.46, 10.71, 2.91], "O102": [8.82, 7.14, 4.86], "O103": [11.84, 6.82, 9.96], "O104": [8.43, 9.8, 6.94], "Rh105": [11.04, 4.44, 4.1]}}, "gap_in_hse06_ev": 4.7, "gap_in_r2scan_ev": 3.69, "levels": [{"charges": "+1/0", "above_valence_edge_in_hse06_ev": 1.57, "below_conduction_edge_in_hse06_ev": 3.12, "above_valence_edge_in_r2scan_ev": 0.97}, {"charges": "0/−1", "above_valence_edge_in_hse06_ev": 2.0, "below_conduction_edge_in_hse06_ev": 2.7, "above_valence_edge_in_r2scan_ev": 1.44}, {"charges": "−1/−2", "above_valence_edge_in_hse06_ev": 2.81, "below_conduction_edge_in_hse06_ev": 1.89, "above_valence_edge_in_r2scan_ev": 2.0}], "vertical_levels": [{"from_charge": "+1", "to_charge": "0", "above_valence_edge_in_hse06_ev": 2.39, "below_conduction_edge_in_hse06_ev": 2.3}, {"from_charge": "0", "to_charge": "+1", "above_valence_edge_in_hse06_ev": 0.26, "below_conduction_edge_in_hse06_ev": 4.43}, {"from_charge": "0", "to_charge": "−1", "above_valence_edge_in_hse06_ev": 2.99, "below_conduction_edge_in_hse06_ev": 1.71}, {"from_charge": "−1", "to_charge": "0", "above_valence_edge_in_hse06_ev": 0.99, "below_conduction_edge_in_hse06_ev": 3.7}, {"from_charge": "−1", "to_charge": "−2", "above_valence_edge_in_hse06_ev": 4.17, "below_conduction_edge_in_hse06_ev": 0.52}, {"from_charge": "−2", "to_charge": "−1", "above_valence_edge_in_hse06_ev": 1.71, "below_conduction_edge_in_hse06_ev": 2.99}], "u_by_charge_in_hse06_ev": {"0": 0.42, "−1": 0.81}, "gained_by_the_glass_itself_in_hse06_ev": 1.04, "gained_by_the_glass_itself_in_r2scan_ev": 1.0, "states_in_hse06": [{"charge": "+1", "unpaired_electrons": 1, "carriers": "on or beside the defect", "lowest_of_the_charges_tried_at_fermi_levels": "below 1.57 eV", "correction_included_in_hse06_ev": 0.01, "bonds_of_the_added_Rh": "O at 1.94, O at 1.95, O at 1.97, O at 2.00, O at 2.05 Å", "atoms_with_most_spin": [{"atom": "Rh105", "spin": 0.67}, {"atom": "O95", "spin": 0.13, "from_the_added_atom_angstrom": 1.9, "bonds": "Rh at 1.94, La at 2.53, La at 2.54, La at 2.54 Å"}, {"atom": "O56", "spin": 0.13, "from_the_added_atom_angstrom": 2.0, "bonds": "Rh at 1.97, La at 2.48, La at 2.69, La at 2.97, La at 3.08 Å"}], "other_minima": [{"uncorrected_energy_over_this_in_hse06_ev": 0.32, "unpaired_electrons": 3}], "unpaired_electrons_tried_in_either_method": [1, 3, 5], "starts": {"HSE06": 2, "r²SCAN": 23}, "largest_force_ev_per_angstrom": 0.031, "relaxed_positions_of_atoms_that_moved_over_0.15_angstrom": {"La1": [3.79, 8.08, 5.64], "La2": [9.51, 11.12, 9.79], "La4": [7.31, 8.67, 5.15], "La5": [1.26, 10.1, 3.95], "La6": [0.95, 8.87, 7.62], "La7": [1.62, 6.83, 2.0], "La8": [2.79, 9.39, 10.86], "La9": [10.94, 7.96, 9.99], "La10": [2.36, 12.12, 0.96], "La11": [3.94, 11.14, 7.73], "La12": [0.63, 1.14, 6.13], "La13": [2.96, 2.53, 9.71], "La14": [10.81, 1.11, 3.29], "La15": [5.99, 11.4, 11.07], "La16": [8.17, 11.27, 2.7], "La17": [5.05, 6.15, 12.35], "La18": [8.72, 5.75, 6.97], "La19": [6.61, 2.03, 9.11], "La20": [6.65, 8.55, 8.69], "La21": [11.07, 4.74, 0.68], "La22": [4.89, 9.27, 2.28], "La23": [4.5, 5.53, 8.16], "La25": [1.2, 5.01, 6.36], "La26": [11.52, 10.63, 0.89], "La27": [1.66, 5.83, 10.64], "La28": [0.63, 12.3, 9.85], "La30": [7.97, 8.45, 12.17], "La31": [8.16, 5.61, 2.71], "La32": [10.38, 10.68, 6.21], "La33": [9.46, 2.04, 6.76], "La34": [1.9, 3.35, 2.76], "La35": [8.28, 5.18, 10.59], "La36": [11.39, 4.14, 9.08], "La40": [9.12, 1.66, 11.84], "La41": [5.02, 5.17, 3.95], "O42": [2.8, 8.25, 3.47], "O43": [7.17, 3.21, 11.16], "O44": [-0.23, 3.02, 14.5], "O45": [9.1, 6.24, 12.49], "O46": [6.49, 6.48, 7.49], "O47": [11.33, 5.45, 7.2], "O48": [-0.23, 11.79, 5.23], "O49": [9.12, 6.8, 9.02], "O50": [10.57, 5.87, 2.7], "O51": [5.39, 9.36, 6.76], "O52": [8.87, 3.73, 8.3], "O53": [4.8, 3.29, 8.29], "O54": [3.84, 4.92, 10.48], "O56": [12.66, 5.44, 4.26], "O57": [6.57, 6.92, 10.75], "O58": [1.92, 10.6, 8.9], "O59": [7.01, 1.93, 6.43], "O61": [1.9, 2.76, 5.14], "O62": [5.55, 7.52, 4.24], "O63": [1.21, 10.86, 11.72], "O64": [3.93, 10.44, 0.28], "O65": [4.74, 9.79, 9.64], "O66": [8.72, 0.48, 4.5], "O67": [4.88, 12.5, 5.92], "O68": [12.35, 8.97, 2.52], "O69": [11.16, 9.88, 8.44], "O70": [1.81, 13.69, 11.16], "O71": [0.88, 4.95, 0.7], "O72": [6.1, 7.4, 1.44], "O73": [0.93, 7.88, 9.87], "O74": [2.48, 9.96, 6.11], "O75": [9.37, 9.67, 4.11], "O76": [2.43, 1.12, 7.76], "O78": [1.39, 4.15, 8.61], "O79": [11.59, 1.93, 8.05], "O80": [6.19, 4.4, 1.74], "O81": [6.29, 10.59, 3.91], "O82": [8.11, 12.75, 10.79], "O83": [10.19, 3.58, 11.21], "O84": [0.42, 11.64, 2.27], "O85": [4.79, 1.46, 10.86], "O86": [12.11, 9.12, 5.65], "O87": [9.41, 3.47, 3.04], "O88": [7.66, 9.81, 10.32], "O89": [7.23, 4.61, 4.59], "O90": [6.88, 10.16, 1.05], "O91": [10.02, 12.36, 1.75], "O92": [10.07, 9.17, -0.49], "O93": [3.27, 5.16, 2.41], "O94": [2.39, 6.94, 7.27], "O95": [11.21, 2.83, 5.1], "O96": [3.18, 1.68, 1.71], "O97": [11.0, 12.4, 11.1], "O98": [6.12, 12.23, 8.64], "O99": [9.38, 12.33, 7.76], "O100": [2.85, 7.19, 0.06], "O101": [3.24, 11.12, 3.0], "O102": [8.92, 6.91, 4.88], "O103": [11.76, 5.89, 10.68], "O104": [8.23, 9.74, 7.04], "Rh105": [11.09, 4.32, 3.85]}}, {"charge": "0", "unpaired_electrons": 2, "carriers": "on or beside the defect", "lowest_of_the_charges_tried_at_fermi_levels": "above 1.57 eV and below 2.00 eV", "bonds_of_the_added_Rh": "O at 1.99, O at 2.01, O at 2.04, O at 2.09, O at 2.32 Å", "atoms_with_most_spin": [{"atom": "Rh105", "spin": 1.45}, {"atom": "O44", "spin": 0.19, "from_the_added_atom_angstrom": 2.3, "bonds": "Rh at 2.32, La at 2.33, La at 2.40, La at 2.50 Å"}, {"atom": "O95", "spin": 0.12, "from_the_added_atom_angstrom": 2.0, "bonds": "Rh at 1.99, La at 2.49, La at 2.52, La at 2.54 Å"}], "other_minima": [{"uncorrected_energy_over_this_in_hse06_ev": 0.25, "unpaired_electrons": 2}], "unpaired_electrons_tried_in_either_method": [0, 2, 4], "starts": {"HSE06": 2, "r²SCAN": 21}, "largest_force_ev_per_angstrom": 0.027, "relaxed_positions_of_atoms_that_moved_over_0.15_angstrom": {"La1": [3.8, 8.06, 5.64], "La2": [9.51, 11.09, 9.78], "La4": [7.32, 8.66, 5.15], "La5": [1.25, 10.08, 3.96], "La6": [0.95, 8.85, 7.62], "La7": [1.62, 6.8, 2.03], "La8": [2.79, 9.38, 10.87], "La9": [10.95, 7.93, 9.99], "La10": [2.32, 12.14, 0.98], "La11": [3.95, 11.12, 7.73], "La12": [0.61, 1.14, 6.12], "La13": [2.96, 2.51, 9.7], "La14": [10.86, 1.16, 3.25], "La15": [5.99, 11.39, 11.07], "La16": [8.19, 11.27, 2.73], "La17": [5.03, 6.13, 12.35], "La18": [8.76, 5.75, 6.98], "La19": [6.61, 2.01, 9.11], "La20": [6.66, 8.52, 8.69], "La21": [11.09, 4.63, 0.74], "La22": [4.89, 9.27, 2.28], "La23": [4.49, 5.52, 8.15], "La25": [1.19, 5.01, 6.35], "La26": [11.51, 10.6, 0.9], "La27": [1.66, 5.81, 10.66], "La28": [0.62, 12.28, 9.85], "La30": [7.96, 8.43, 12.18], "La31": [8.19, 5.58, 2.72], "La32": [10.39, 10.67, 6.19], "La33": [9.48, 2.03, 6.76], "La34": [1.8, 3.34, 2.71], "La35": [8.28, 5.17, 10.61], "La36": [11.41, 4.13, 9.1], "La40": [9.11, 1.63, 11.84], "La41": [5.01, 5.14, 3.93], "O42": [2.81, 8.25, 3.47], "O43": [7.18, 3.19, 11.16], "O44": [-0.12, 2.79, 14.27], "O45": [9.07, 6.22, 12.49], "O46": [6.5, 6.46, 7.5], "O47": [11.35, 5.52, 7.28], "O48": [-0.21, 11.78, 5.22], "O49": [9.09, 6.82, 9.04], "O50": [10.56, 5.89, 2.68], "O51": [5.39, 9.33, 6.77], "O52": [8.92, 3.74, 8.29], "O53": [4.8, 3.28, 8.28], "O54": [3.83, 4.9, 10.48], "O56": [12.68, 5.52, 4.27], "O57": [6.56, 6.9, 10.75], "O58": [1.92, 10.58, 8.9], "O59": [7.03, 1.92, 6.45], "O61": [1.89, 2.76, 5.14], "O62": [5.56, 7.5, 4.24], "O63": [1.2, 10.84, 11.73], "O64": [3.92, 10.45, 0.29], "O65": [4.74, 9.78, 9.65], "O66": [8.69, 0.45, 4.51], "O67": [4.88, 12.49, 5.92], "O68": [12.35, 8.94, 2.54], "O69": [11.16, 9.85, 8.45], "O70": [1.81, 13.67, 11.14], "O71": [0.89, 4.93, 0.72], "O72": [6.05, 7.42, 1.42], "O73": [0.94, 7.86, 9.88], "O74": [2.49, 9.93, 6.12], "O75": [9.37, 9.66, 4.11], "O76": [2.43, 1.1, 7.75], "O78": [1.4, 4.12, 8.63], "O79": [11.59, 1.91, 8.06], "O80": [6.17, 4.4, 1.73], "O81": [6.29, 10.59, 3.92], "O82": [8.11, 12.73, 10.78], "O83": [10.19, 3.55, 11.2], "O84": [0.41, 11.57, 2.26], "O85": [4.8, 1.46, 10.85], "O86": [12.13, 9.11, 5.66], "O87": [9.4, 3.46, 2.97], "O88": [7.65, 9.79, 10.33], "O89": [7.23, 4.59, 4.58], "O90": [6.89, 10.16, 1.05], "O91": [10.03, 12.34, 1.75], "O92": [10.06, 9.14, -0.49], "O93": [3.28, 5.15, 2.38], "O94": [2.4, 6.93, 7.26], "O95": [11.19, 2.82, 5.14], "O96": [3.19, 1.67, 1.71], "O97": [11.0, 12.37, 11.1], "O98": [6.12, 12.21, 8.64], "O99": [9.39, 12.31, 7.75], "O100": [2.83, 7.18, 0.06], "O101": [3.23, 11.13, 3.02], "O102": [8.91, 6.92, 4.9], "O103": [11.75, 5.86, 10.71], "O104": [8.23, 9.73, 7.04], "Rh105": [11.07, 4.34, 3.86]}}, {"charge": "−1", "unpaired_electrons": 1, "carriers": "on or beside the defect", "lowest_of_the_charges_tried_at_fermi_levels": "above 2.00 eV and below 2.81 eV", "correction_included_in_hse06_ev": 0.12, "bonds_of_the_added_Rh": "O at 2.05, O at 2.13, O at 2.15, O at 2.23, O at 2.37 Å", "atoms_with_most_spin": [{"atom": "Rh105", "spin": 0.82}, {"atom": "O44", "spin": 0.13, "from_the_added_atom_angstrom": 2.4, "bonds": "La at 2.31, Rh at 2.37, La at 2.39, La at 2.48 Å"}], "other_minima": [{"uncorrected_energy_over_this_in_hse06_ev": 0.11, "unpaired_electrons": 1}, {"uncorrected_energy_over_this_in_hse06_ev": 0.44, "unpaired_electrons": 3}], "unpaired_electrons_tried_in_either_method": [1, 3], "starts": {"HSE06": 3, "r²SCAN": 23}, "largest_force_ev_per_angstrom": 0.018, "relaxed_positions_of_atoms_that_moved_over_0.15_angstrom": {"La1": [3.79, 8.07, 5.64], "La2": [9.49, 11.11, 9.78], "La3": [10.99, 7.74, 4.15], "La4": [7.32, 8.66, 5.15], "La5": [1.23, 10.09, 3.96], "La6": [0.94, 8.85, 7.63], "La7": [1.6, 6.8, 2.07], "La8": [2.77, 9.4, 10.89], "La9": [10.92, 7.94, 10.01], "La10": [2.29, 12.18, 1.0], "La11": [3.93, 11.14, 7.73], "La12": [0.57, 1.15, 6.11], "La13": [2.94, 2.53, 9.69], "La14": [10.85, 1.21, 3.26], "La15": [5.97, 11.41, 11.08], "La16": [8.18, 11.28, 2.74], "La17": [4.99, 6.15, 12.35], "La18": [8.74, 5.75, 6.97], "La19": [6.59, 2.03, 9.11], "La20": [6.64, 8.54, 8.7], "La21": [11.11, 4.62, 0.76], "La22": [4.86, 9.3, 2.28], "La23": [4.47, 5.54, 8.14], "La25": [1.17, 5.02, 6.29], "La26": [11.5, 10.61, 0.93], "La27": [1.64, 5.83, 10.66], "La28": [0.6, 12.29, 9.86], "La30": [7.93, 8.44, 12.19], "La31": [8.26, 5.54, 2.74], "La32": [10.38, 10.67, 6.18], "La33": [9.48, 2.04, 6.75], "La34": [1.76, 3.38, 2.73], "La35": [8.27, 5.18, 10.61], "La36": [11.41, 4.15, 9.09], "La40": [9.1, 1.65, 11.85], "La41": [5.02, 5.15, 3.91], "O42": [2.81, 8.27, 3.48], "O43": [7.16, 3.2, 11.16], "O44": [-0.1, 2.76, 14.22], "O45": [9.03, 6.24, 12.49], "O46": [6.48, 6.48, 7.48], "O47": [11.34, 5.53, 7.25], "O48": [-0.23, 11.75, 5.23], "O49": [9.08, 6.83, 9.03], "O50": [10.59, 5.95, 2.61], "O51": [5.38, 9.34, 6.78], "O52": [8.9, 3.76, 8.28], "O53": [4.78, 3.29, 8.27], "O54": [3.82, 4.93, 10.47], "O56": [12.82, 5.68, 4.23], "O57": [6.55, 6.92, 10.74], "O58": [1.91, 10.6, 8.91], "O59": [7.01, 1.92, 6.46], "O61": [1.87, 2.79, 5.15], "O62": [5.55, 7.51, 4.23], "O63": [1.18, 10.86, 11.74], "O64": [3.9, 10.49, 0.3], "O65": [4.72, 9.8, 9.66], "O66": [8.65, 0.43, 4.52], "O67": [4.87, 12.5, 5.93], "O68": [12.35, 8.96, 2.56], "O69": [11.14, 9.86, 8.46], "O70": [1.8, 13.68, 11.14], "O71": [0.89, 4.92, 0.72], "O72": [5.96, 7.48, 1.38], "O73": [0.91, 7.88, 9.88], "O74": [2.48, 9.93, 6.13], "O75": [9.36, 9.66, 4.12], "O76": [2.44, 1.12, 7.76], "O78": [1.38, 4.13, 8.65], "O79": [11.58, 1.92, 8.09], "O80": [6.17, 4.41, 1.73], "O81": [6.28, 10.6, 3.94], "O82": [8.1, 12.75, 10.78], "O83": [10.17, 3.56, 11.19], "O84": [0.39, 11.58, 2.27], "O85": [4.79, 1.48, 10.85], "O86": [12.13, 9.11, 5.68], "O87": [9.35, 3.41, 2.94], "O88": [7.64, 9.81, 10.33], "O89": [7.24, 4.59, 4.61], "O90": [6.87, 10.18, 1.06], "O91": [10.01, 12.36, 1.76], "O92": [10.04, 9.16, -0.48], "O93": [3.3, 5.16, 2.33], "O94": [2.41, 6.94, 7.28], "O95": [11.19, 2.73, 5.18], "O96": [3.18, 1.69, 1.72], "O97": [10.98, 12.38, 11.11], "O98": [6.11, 12.22, 8.64], "O99": [9.39, 12.3, 7.75], "O100": [2.79, 7.19, 0.05], "O101": [3.21, 11.16, 3.03], "O102": [8.92, 6.91, 4.89], "O103": [11.74, 5.88, 10.71], "O104": [8.22, 9.73, 7.04], "Rh105": [11.06, 4.36, 3.82]}}, {"charge": "−2", "unpaired_electrons": 0, "carriers": "on or beside the defect", "lowest_of_the_charges_tried_at_fermi_levels": "above 2.81 eV", "correction_included_in_hse06_ev": 0.38, "bonds_of_the_added_Rh": "O at 2.07, O at 2.15, O at 2.18, O at 2.25 Å", "unpaired_electrons_tried_in_either_method": [0, 2, 4], "starts": {"HSE06": 1, "r²SCAN": 15}, "largest_force_ev_per_angstrom": 0.043, "relaxed_positions_of_atoms_that_moved_over_0.15_angstrom": {"La1": [3.79, 8.04, 5.63], "La2": [9.47, 11.09, 9.77], "La3": [11.02, 7.65, 4.19], "La4": [7.31, 8.67, 5.15], "La5": [1.21, 10.06, 3.98], "La6": [0.94, 8.83, 7.66], "La7": [1.6, 6.77, 2.1], "La8": [2.76, 9.44, 10.94], "La9": [10.92, 7.91, 10.03], "La10": [2.08, 12.36, 1.08], "La11": [3.92, 11.13, 7.73], "La12": [0.59, 1.15, 6.09], "La13": [2.94, 2.51, 9.67], "La14": [10.92, 1.24, 3.21], "La15": [5.94, 11.42, 11.09], "La16": [8.19, 11.28, 2.76], "La17": [4.97, 6.14, 12.35], "La18": [8.76, 5.73, 6.95], "La19": [6.59, 2.02, 9.1], "La20": [6.63, 8.53, 8.7], "La21": [11.16, 4.48, 0.82], "La22": [4.82, 9.35, 2.26], "La23": [4.48, 5.54, 8.14], "La25": [1.17, 5.01, 6.29], "La26": [11.47, 10.56, 0.94], "La27": [1.63, 5.81, 10.68], "La28": [0.56, 12.27, 9.85], "La29": [7.34, 2.4, 3.96], "La30": [7.89, 8.44, 12.19], "La31": [8.36, 5.52, 2.75], "La32": [10.38, 10.66, 6.17], "La33": [9.5, 2.03, 6.71], "La34": [1.72, 3.35, 2.71], "La35": [8.29, 5.18, 10.64], "La36": [11.41, 4.14, 9.11], "La40": [9.08, 1.63, 11.85], "La41": [5.06, 5.13, 3.88], "O42": [2.82, 8.28, 3.46], "O43": [7.17, 3.2, 11.14], "O44": [0.32, 2.23, 13.87], "O45": [8.99, 6.25, 12.5], "O46": [6.5, 6.47, 7.48], "O47": [11.38, 5.58, 7.31], "O48": [-0.23, 11.76, 5.24], "O49": [9.09, 6.8, 9.04], "O50": [10.65, 5.99, 2.55], "O51": [5.36, 9.31, 6.78], "O52": [8.94, 3.75, 8.24], "O53": [4.79, 3.3, 8.26], "O54": [3.81, 4.94, 10.46], "O56": [12.85, 5.77, 4.26], "O57": [6.54, 6.9, 10.73], "O58": [1.9, 10.59, 8.93], "O59": [7.01, 1.92, 6.46], "O61": [1.89, 2.79, 5.15], "O62": [5.57, 7.48, 4.23], "O63": [1.13, 10.89, 11.77], "O64": [3.9, 10.5, 0.32], "O65": [4.7, 9.81, 9.67], "O66": [8.63, 0.44, 4.52], "O67": [4.87, 12.49, 5.91], "O68": [12.34, 8.9, 2.58], "O69": [11.14, 9.84, 8.48], "O70": [1.77, 13.69, 11.08], "O71": [0.91, 4.84, 0.76], "O72": [5.86, 7.53, 1.33], "O73": [0.9, 7.86, 9.9], "O74": [2.48, 9.9, 6.15], "O75": [9.35, 9.68, 4.14], "O76": [2.46, 1.11, 7.74], "O77": [4.98, 2.64, 4.06], "O78": [1.38, 4.13, 8.66], "O79": [11.59, 1.92, 8.07], "O80": [6.19, 4.41, 1.73], "O81": [6.26, 10.61, 3.93], "O82": [8.09, 12.74, 10.77], "O83": [10.18, 3.52, 11.21], "O84": [0.29, 11.44, 2.32], "O85": [4.8, 1.5, 10.82], "O87": [9.47, 3.39, 2.81], "O88": [7.6, 9.8, 10.34], "O89": [7.3, 4.56, 4.6], "O90": [6.88, 10.19, 1.07], "O91": [10.01, 12.35, 1.76], "O92": [10.01, 9.13, -0.49], "O93": [3.33, 5.14, 2.33], "O94": [2.42, 6.93, 7.29], "O95": [11.24, 2.74, 5.15], "O96": [3.24, 1.72, 1.71], "O97": [10.95, 12.35, 11.1], "O98": [6.11, 12.21, 8.63], "O99": [9.4, 12.3, 7.74], "O100": [2.75, 7.18, 0.05], "O101": [3.11, 11.26, 3.06], "O102": [8.89, 6.94, 4.88], "O103": [11.73, 5.83, 10.77], "O104": [8.2, 9.72, 7.06], "Rh105": [11.07, 4.44, 3.85]}}], "notes_on_the_results": {"caution": ["This cell began to crystallise in the search, at one charge or more, by the strength of its Bragg reflections. So its levels and bonds needn't be an amorphous film's, and its searched states are given no formation energy."]}}